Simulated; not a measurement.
{"material": "amorphous SiO₂/largely crystalline HfO₂ with an oxide layer of 75% Dy and 25% Ba", "family": "dipole layers between amorphous silica and largely crystalline hafnia", "design": {"dopant": "Dy", "codopant": "Ba", "share": 25}, "added_cations_1e14_per_cm2": {"Ba": 1.81, "Dy": 5.44}, "method": "Learned potentials made this structure. NEP89 quenched the two films, and PET-MAD relaxed them, and then, with every mass set to 25 u, melted the middle of the stack at 5000 K, held it at 3200 K for 4.5 ps, cooled it to 1400 K in 9 ps and then to 100 K, and relaxed it. r²SCAN in our DFT code at 500 eV (PAW, Γ point, dipole correction) then relaxed it for up to 12 steps, towards 0.12 eV/Å. Atoms tagged 0 stayed where the potentials put them, and those tagged 2 moved as one body. The undoped stacks' and crystalline oxides' values were calculated beforehand in our DFT code, with the same PAW files. A threshold shift is the vacuum step of a blank, which is the same stack with a layer of HfO₂, less this stack's. The learned potential is poor for open 4f shells, so it melted Y in place of Dy, and only the DFT relaxation tells the two apart. There Dy is trivalent, with its 4f electrons held in the core, so their levels are left out of the gap.", "check_against_measurements": "This method missed its check: for six elements, differences between mean shifts were 0.32 V off, where 0.25 was allowed and predicting no change gives 0.44. That supports a large change's direction, and not its size. The other quantities are unchecked. No measured shift was compared for Ba. Measured with Dy alone, in other stacks: about −0.25 V from a 1 nm cap, of which an unknown share reached the interface (Van Elshocht et al., Journal of Vacuum Science and Technology B 27, 209, 2009).", "limits": "There is no silicon channel, gate metal or fixed charge, and the layer was put at the interface by hand. The potentials have no explicit long-range electrostatics. PET-MAD's energies favour large dipoles more than r²SCAN's do, so it probably exaggerates differences between layers. The slab's free faces can set its gap. The melt's height is fixed by an assumed volume for each oxide, which the added thickness mostly repeats.", "note": "This is one small glass. Its step scatters from glass to glass by 0.6 to 1.2 V, depending on the layer, so only the mean of many is a prediction. A state's shares are as our DFT code divides it among the atoms, and another division would give other shares.", "caution": "Some of these results are doubtful; see the notes after them.", "zero_of_the_shifts": "The blank only adds HfO₂ to HfO₂, which should shift nothing, yet its vacuum step lies 0.26 ± 0.05 V from that of the stack with no layer, for an unknown cause. So the zero of these shifts is unsure by about that much, and those from the blank were mostly more negative than the measured ones.", "threshold_shift_of_all_cells_V": {"mean": -0.667, "standard_error": 0.075, "cells": 128, "mean_from_the_stack_with_no_layer": -0.402}, "r2SCAN": {"vacuum_step_hafnia_less_silica_eV": -0.284, "slab_gap_eV": 4.121, "highest_filled_state_shares": {"Si": 0.05, "O": 0.91, "Hf": 0.0, "Dy": 0.0, "Ba": 0.04}, "lowest_empty_state_shares": {"Si": 0.04, "O": 0.52, "Hf": 0.32, "Dy": 0.1, "Ba": 0.01}, "threshold_shift_V": -1.857, "largest_force_left_eV_per_angstrom": 0.078, "dopants": {"Ba": {"effective_coordination_number": 5.66, "oxygen_bond_angstrom": 2.758, "share_of_its_oxygens_on_Si": 0.85, "share_of_its_oxygens_on_Hf": 0.23}, "Dy": {"effective_coordination_number": 5.44, "oxygen_bond_angstrom": 2.282, "share_of_its_oxygens_on_Si": 0.61, "share_of_its_oxygens_on_Hf": 0.46}}, "Si_O_Si_bridges": 39, "oxygens_on_one_Si": 18, "O_O_bonds": 0}, "structure_from_the_learned_potentials": {"cell_angstrom": [10.5, 10.5, 29.0], "elements": "Si Si O O O Si O Si Si O O Si O O Si O O O O O O Si O O Si Si Si Si O O O Si O O O O Si O Si O O O O O Si O O O Si O O Si O Si O O Si O O O Si O Si O O O O O Si O Si O Hf O Hf O O O O O O O O O Hf Hf Hf Hf O O O O O O O Hf Hf Hf O O O O O Hf Hf O O O O Hf O Hf O O O Hf O Hf Hf O Hf O O Hf O O O O Hf Hf Hf O Hf O O O O O Hf O Hf O O O Dy O O Dy O O O Dy Ba Dy Dy Dy O O O Ba O O O", "tags": "1101001110111000010010110100001001100010000000110111110001011111001110111111111111212121212221121122212222212222121221221212122121211121211112221111111111111111111", "positions_angstrom": [[0.245, 4.075, 12.207], [5.689, 7.482, 9.306], [6.332, 1.3, 5.037], [9.417, 4.27, 16.131], [5.314, 8.679, 8.244], [4.929, 1.329, 5.891], [4.044, 9.167, 12.079], [9.563, 3.196, 9.7], [1.562, 6.631, 13.671], [9.841, 3.925, 6.764], [3.083, 4.038, 15.892], [7.444, 10.115, 13.04], [8.877, 1.904, 10.25], [1.359, 10.039, 5.283], [8.41, 9.022, 7.231], [3.289, 8.158, 5.464], [5.456, 6.79, 6.26], [9.816, 4.338, 10.885], [3.045, 9.826, 7.476], [9.927, 9.384, 6.802], [4.477, 6.578, 9.928], [8.284, 3.799, 7.226], [4.131, 2.812, 11.359], [8.674, 10.257, 14.023], [10.483, 0.13, 5.929], [6.667, 7.862, 15.127], [7.74, 1.018, 5.811], [6.879, 6.454, 6.955], [4.402, 2.863, 5.971], [0.426, 1.409, 6.799], [2.482, 0.739, 11.782], [3.821, 6.833, 6.243], [3.861, 0.31, 5.2], [9.96, 1.732, 15.537], [9.967, 3.54, 13.53], [8.003, 7.577, 6.626], [0.567, 2.962, 7.19], [3.082, 6.84, 7.721], [2.779, 2.366, 12.016], [7.867, 2.301, 6.798], [8.279, 9.181, 8.823], [9.19, 0.723, 5.058], [6.716, 6.516, 8.574], [3.444, 5.372, 5.616], [4.472, 10.071, 8.25], [1.948, 3.514, 6.616], [7.734, 2.748, 14.696], [4.21, 0.016, 9.794], [2.856, 9.693, 5.846], [5.372, 6.919, 14.796], [6.18, 0.84, 15.586], [3.303, 5.789, 8.946], [6.518, 8.006, 10.604], [9.337, 3.124, 14.996], [8.104, 3.951, 8.817], [0.556, 2.949, 8.808], [3.469, 4.04, 6.566], [1.124, 8.014, 12.983], [7.447, 10.14, 6.593], [6.518, 1.018, 13.044], [6.363, 1.956, 14.417], [2.04, 8.999, 10.346], [3.526, 2.783, 14.975], [1.37, 3.091, 11.625], [3.98, 4.497, 8.071], [5.157, 0.792, 7.424], [2.023, 5.719, 9.852], [7.805, 9.925, 11.462], [3.129, 9.958, 10.994], [7.414, 4.981, 6.53], [8.073, 8.705, 10.393], [9.247, 7.74, 10.775], [7.762, 6.341, 19.859], [9.566, 9.051, 16.575], [7.761, 1.196, 19.82], [2.637, 2.577, 13.649], [9.538, 7.766, 20.282], [8.017, 7.079, 15.278], [7.773, 10.266, 18.248], [4.405, 2.54, 18.297], [4.261, 7.776, 18.308], [9.41, 2.584, 20.243], [2.472, 9.504, 23.954], [5.993, 7.771, 20.276], [2.47, 2.82, 22.429], [9.449, 3.807, 18.478], [5.969, 8.069, 22.435], [9.577, 9.087, 18.628], [4.22, 6.666, 21.949], [6.033, 2.573, 20.288], [9.471, 9.501, 23.959], [7.72, 9.188, 22.142], [2.469, 1.444, 23.901], [7.698, 5.018, 18.245], [4.373, 10.306, 18.082], [4.222, 0.155, 23.526], [2.458, 9.016, 18.548], [6.006, 3.843, 18.632], [2.47, 6.695, 23.904], [0.72, 9.188, 22.139], [0.723, 6.667, 21.948], [2.62, 10.497, 19.937], [0.72, 3.938, 22.136], [5.97, 2.821, 22.429], [7.721, 0.154, 23.527], [2.468, 4.253, 23.956], [7.718, 6.668, 21.948], [5.093, 2.942, 14.464], [4.219, 1.417, 21.945], [7.721, 5.404, 23.528], [0.723, 1.416, 21.943], [9.47, 2.82, 22.429], [7.695, 2.473, 18.2], [5.972, 4.249, 23.958], [5.988, 0.006, 20.0], [4.22, 5.404, 23.53], [7.722, 1.416, 21.944], [6.124, 8.958, 18.646], [0.721, 5.404, 23.527], [9.471, 6.691, 23.902], [0.783, 1.202, 19.791], [4.221, 3.938, 22.141], [1.209, 6.487, 15.247], [9.47, 8.07, 22.433], [2.501, 2.501, 20.238], [4.223, 9.191, 22.138], [9.47, 1.44, 23.898], [0.75, 7.712, 18.249], [2.471, 8.071, 22.432], [4.265, 1.228, 19.827], [0.721, 0.155, 23.525], [2.49, 5.297, 19.816], [4.218, 6.376, 19.781], [9.483, 5.216, 20.048], [5.97, 9.498, 23.963], [5.939, 5.237, 20.098], [9.471, 4.251, 23.956], [2.457, 7.814, 20.231], [4.439, 10.223, 16.158], [0.469, 5.19, 18.04], [0.721, 6.352, 19.798], [5.971, 1.438, 23.896], [7.721, 3.938, 22.139], [5.968, 6.69, 23.904], [8.38, 0.341, 16.167], [3.182, 6.424, 13.622], [3.023, 8.822, 16.197], [3.577, 6.367, 15.993], [0.835, 5.557, 12.622], [0.814, 10.248, 18.295], [6.559, 8.788, 13.643], [9.823, 6.59, 16.399], [6.32, 2.074, 10.301], [4.884, 7.399, 12.597], [2.477, 3.749, 18.222], [0.833, 7.311, 10.848], [4.449, 5.192, 17.964], [3.345, 1.302, 15.679], [7.814, 7.731, 18.395], [0.91, 10.318, 14.326], [6.147, 8.867, 16.343], [0.598, 2.525, 18.289], [9.506, 0.075, 20.05]]}, "structure_after_r2SCAN": {"cell_angstrom": [10.5, 10.5, 29.0], "elements": "Si Si O O O Si O Si Si O O Si O O Si O O O O O O Si O O Si Si Si Si O O O Si O O O O Si O Si O O O O O Si O O O Si O O Si O Si O O Si O O O Si O Si O O O O O Si O Si O Hf O Hf O O O O O O O O O Hf Hf Hf Hf O O O O O O O Hf Hf Hf O O O O O Hf Hf O O O O Hf O Hf O O O Hf O Hf Hf O Hf O O Hf O O O O Hf Hf Hf O Hf O O O O O Hf O Hf O O O Dy O O Dy O O O Dy Ba Dy Dy Dy O O O Ba O O O", "tags": "1101001110111000010010110100001001100010000000110111110001011111001110111111111111212121212221121122212222212222121221221212122121211121211112221111111111111111111", "positions_angstrom": [[0.624, 4.107, 12.013], [5.71, 7.499, 9.299], [6.332, 1.3, 5.037], [10.116, 4.22, 15.886], [5.314, 8.679, 8.244], [4.929, 1.329, 5.891], [4.254, 9.2, 12.101], [9.631, 3.251, 9.715], [1.974, 6.595, 13.563], [9.841, 3.925, 6.764], [3.706, 4.022, 15.687], [7.857, 10.151, 12.879], [8.992, 1.98, 10.344], [1.359, 10.039, 5.283], [8.41, 9.022, 7.231], [3.289, 8.158, 5.464], [5.456, 6.79, 6.26], [10.051, 4.41, 10.812], [3.045, 9.826, 7.476], [9.927, 9.384, 6.802], [4.511, 6.59, 9.916], [8.284, 3.799, 7.226], [4.437, 2.795, 11.144], [9.116, 10.222, 13.813], [10.483, 0.13, 5.929], [7.216, 7.833, 14.817], [7.74, 1.018, 5.811], [6.879, 6.454, 6.955], [4.402, 2.863, 5.971], [0.426, 1.409, 6.799], [2.724, 0.783, 11.773], [3.821, 6.833, 6.243], [3.861, 0.31, 5.2], [10.508, 1.679, 15.316], [10.43, 3.465, 13.307], [8.003, 7.577, 6.626], [0.567, 2.962, 7.19], [3.082, 6.84, 7.721], [3.101, 2.401, 11.861], [7.867, 2.301, 6.798], [8.279, 9.181, 8.823], [9.19, 0.723, 5.058], [6.716, 6.516, 8.574], [3.444, 5.372, 5.616], [4.472, 10.071, 8.25], [1.948, 3.514, 6.616], [8.269, 2.812, 14.542], [4.318, 0.014, 9.788], [2.856, 9.693, 5.846], [5.886, 6.907, 14.6], [6.778, 0.896, 15.406], [3.334, 5.793, 8.944], [6.595, 8.004, 10.577], [9.901, 3.072, 14.78], [8.104, 3.951, 8.817], [0.556, 2.949, 8.808], [3.469, 4.04, 6.566], [1.49, 7.982, 12.913], [7.447, 10.14, 6.593], [6.976, 1.065, 12.881], [6.915, 2.014, 14.235], [2.207, 9.01, 10.371], [4.083, 2.791, 14.723], [1.752, 3.171, 11.386], [3.98, 4.497, 8.071], [5.157, 0.792, 7.424], [2.047, 5.72, 9.825], [8.052, 9.928, 11.292], [3.301, 9.958, 11.024], [7.414, 4.981, 6.53], [8.183, 8.625, 10.348], [9.326, 7.618, 10.697], [8.64, 6.187, 19.49], [10.3, 9.009, 16.222], [8.631, 1.05, 19.472], [3.084, 2.721, 13.472], [10.392, 7.624, 19.906], [8.57, 7.036, 14.85], [8.611, 10.064, 17.99], [5.291, 2.376, 17.928], [5.068, 7.596, 17.891], [10.286, 2.435, 19.871], [3.375, 9.34, 23.581], [6.888, 7.609, 19.87], [3.373, 2.656, 22.056], [10.36, 3.66, 18.118], [6.872, 7.905, 22.061], [10.47, 8.968, 18.265], [5.123, 6.502, 21.575], [6.932, 2.418, 19.91], [10.374, 9.336, 23.586], [8.623, 9.024, 21.769], [3.372, 1.28, 23.528], [8.572, 4.86, 17.893], [5.163, 10.161, 17.772], [5.125, -0.009, 23.153], [3.307, 8.878, 18.228], [6.871, 3.698, 18.271], [3.374, 6.531, 23.531], [1.623, 9.024, 21.766], [1.626, 6.503, 21.574], [3.46, 10.356, 19.614], [1.623, 3.774, 21.763], [6.873, 2.657, 22.056], [8.624, -0.01, 23.154], [3.371, 4.089, 23.582], [8.622, 6.504, 21.575], [5.64, 2.989, 14.202], [5.122, 1.253, 21.572], [8.624, 5.24, 23.154], [1.626, 1.252, 21.57], [10.374, 2.656, 22.055], [8.58, 2.261, 17.796], [6.875, 4.085, 23.585], [6.824, -0.15, 19.64], [5.123, 5.24, 23.156], [8.625, 1.252, 21.571], [6.956, 8.822, 18.279], [1.624, 5.24, 23.153], [10.374, 6.527, 23.528], [1.664, 1.055, 19.428], [5.124, 3.774, 21.768], [1.682, 6.457, 15.136], [10.374, 7.906, 22.06], [3.389, 2.355, 19.878], [5.127, 9.026, 21.764], [10.374, 1.276, 23.524], [1.613, 7.589, 17.913], [3.375, 7.907, 22.058], [5.126, 1.08, 19.467], [1.624, -0.009, 23.152], [3.375, 5.16, 19.508], [5.099, 6.215, 19.416], [10.352, 5.07, 19.692], [6.873, 9.334, 23.59], [6.825, 5.077, 19.748], [10.374, 4.087, 23.583], [3.359, 7.663, 19.88], [5.112, 10.205, 15.856], [1.392, 5.005, 17.744], [1.596, 6.203, 19.438], [6.875, 1.274, 23.523], [8.624, 3.774, 21.766], [6.871, 6.526, 23.531], [8.952, 0.306, 15.941], [3.592, 6.382, 13.482], [3.723, 8.78, 15.907], [4.118, 6.319, 15.807], [1.192, 5.569, 12.509], [1.692, 10.125, 17.898], [6.941, 8.829, 13.435], [10.208, 6.516, 16.159], [6.502, 1.892, 10.134], [5.21, 7.422, 12.483], [3.336, 3.616, 17.939], [0.962, 7.338, 10.848], [5.311, 5.025, 17.655], [3.985, 1.277, 15.384], [8.723, 7.523, 17.938], [1.547, 10.155, 14.444], [6.896, 8.879, 16.055], [1.48, 2.36, 17.922], [10.402, -0.064, 19.681]]}, "notes_on_the_results": {"known_limit": "Where our DFT code holds a lanthanide's 4f shell in the core, it uses pslibrary's PAW files with an added f projector. That projector was set by agreement with VASP, so a repeat in VASP isn't wholly independent. "}, "run_times": ["melt and quench of 2 cells with the learned potential PET-MAD, 64 runs (163 atoms): 2,041 to 4,757 s each on 4 vCPUs (AMD EPYC, Intel Xeon).", "r²SCAN relaxation in our DFT code, 128 runs (163 atoms): 119 to 1,450 s each on 16 vCPUs (AMD EPYC, Intel Xeon).", "HSE06 single point in our DFT code, 4 runs (163 atoms): 458 to 1,595 s each on 16 vCPUs (AMD EPYC, Intel Xeon)."]}